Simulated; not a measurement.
{"formula": "Ba2Au3InBi4", "space_group": "P-4m2", "property": "Mössbauer parameters", "of": {"nucleus": "197Au"}, "method": {"name": "r²SCAN+rVV10", "program": "dft", "known_error": "Those of linear gold(I) were 11 to 38% too small, and those of square-planar gold(III) up to 1.9 mm/s off, most of all where the measured one is near zero."}, "notes": ["Spin–orbit coupling is left out, which can move the gradients at and beside Au, In and Bi. In our tests it moved some heavy elements' by next to nothing, and Bi's in Bi₂Se₃ by over half."], "values": {"sites": {"Au1": {"isomer_shift_mm_per_s": null, "quadrupole_splitting_mm_per_s": -0.28, "Vzz_1e21_V_per_m2": -2.67, "asymmetry": 0, "Vzz_axis": "along c"}, "Au2": {"isomer_shift_mm_per_s": null, "quadrupole_splitting_mm_per_s": -0.3, "Vzz_1e21_V_per_m2": -2.82, "asymmetry": 0.31, "Vzz_axis": "along c (towards a neighbouring Bi)"}}}, "structure": {"cell": {"a": 5.129, "c": 11.314}, "sites": [["Ba", "2g", 0, 0.5, 0.2481], ["Au", "1a", 0, 0, 0], ["Au", "2g", 0, 0.5, 0.62], ["In", "1b", 0.5, 0.5, 0], ["Bi", "1c", 0.5, 0.5, 0.5], ["Bi", "1d", 0, 0, 0.5], ["Bi", "2g", 0, 0.5, 0.8663]], "relaxed_in": "r²SCAN+rVV10", "starting_structure": "a calculated one from the Alexandria database"}, "ground_state": {"method": "r²SCAN+rVV10", "program": "dft", "energy_above_hull_meV_per_atom": 83, "magnetic_order": "none"}, "notes_on_the_results": {"notes": ["The parameters are for atoms at rest. Velocities are for the γ ray of 77.3 keV. The splitting has the sign of eQVzz, for the ground level's tabulated quadrupole moment Q of +547 mb (Stone, IAEA, INDC(NDS)-0833, 2021). A site's number counts its element's sites in the structure's order.", "At Au1 the isomer shift comes out as +2.11 mm/s.", "At Au2 the isomer shift comes out as +2.15 mm/s.", "By Löwdin's projections in the DFT code, Au1's d orbitals hold 9.75 electrons, and dxy + dx²−y² − (dxz + dyz)/2 − dz² is −0.01, with z along the axis of Vzz; Au2's d orbitals hold 9.69 electrons, and dxy + dx²−y² − (dxz + dyz)/2 − dz² is −0.01, with z along the axis of Vzz. These counts move charge from anions to cations, so they compare only between sites with like neighbours, and to about 0.03 electron. A positive imbalance makes Vzz more positive, but uneven p orbitals, which aren't counted, often outweigh it.", "The isomer shift is against a source in Pt, from the density at the nucleus by a straight line that is fitted to the measured shifts of 12 sites. It misses those by nearly a fifth of their range, so the shift isn't given as a value."]}, "run_times": {"this_property": ["r²SCAN+rVV10 single point with electric field gradients (10 atoms, 1,280 k-points): 3.4 min on 4 vCPUs (Intel Xeon).", "r²SCAN+rVV10 single point with electric field gradients on a coarser k-mesh as a check (10 atoms, 648 k-points): 96 s on 4 vCPUs (Intel Xeon).", "r²SCAN+rVV10 single point (10 atoms, 294 k-points): 52 s on 4 vCPUs (AMD EPYC).", "Together these used 24 vCPU-minutes."]}}